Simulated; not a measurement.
{"formula": "PbO2", "space_group": "Pbcn", "property": "point defect", "of": {"defect": "Cl on O's site"}, "method": {"name": "r²SCAN supercell at one k-point, searched from several starting structures in PBEsol, relaxed in VASP, given its energies by single points in our DFT code, corrected for its size, and set against HSE06's band edges", "program": "VASP 6.6.1 for the supercells' structures, with our DFT code for their energies, our DFT code for the band edges and the permittivity, and pydefect 0.10.1 for the correction", "known_error": "Twenty donors' levels were 0.15 eV from measured ones on average, but the seven deeper than 0.1 eV were 0.4 off and the worst 1.4; formation energies were 0.5 eV off for Schottky and Frenkel pairs, nearly all in halides, and a like calculation of neutral oxygen vacancies was 0.8 eV off; those tests had no host whose gap r²SCAN closes. All those tests but the oxygen vacancies' had VASP's energies for the supercells, and not our DFT code's. The cells weren't relaxed again in our DFT code, which would usually change the energies only slightly."}, "notes": ["Charges from +1 to −1 were calculated, in a supercell of 48 atoms whose images lie 9.5 Å apart. There, at one mean-value k-point, away from Γ, VASP relaxed ten defect structures with PBEsol, and then, with r²SCAN, the best at each charge that the defect held. A relaxation stops, often at its first step in the second functional, once it is predicted to gain under 4 meV more in the first or 8 meV in the second, and that gain is counted. One that runs out of steps may have up to 50 meV left. The size correction (after Kumagai and Oba) uses a static permittivity of 18 to 23 by axis, from our DFT code's perturbation theory with r²SCAN. That functional gives this crystal next to no gap, so the permittivity is a rough one, from a coarse k-mesh that avoids the points of high symmetry, and with the response to a field in HSE06.", "The values leave out spin–orbit coupling."], "caution": "Some of these results are doubtful; see the notes after them.", "values": {"host_band_gap_eV": 0.2, "stable_charges": [1, 0], "further_charges_may_be_stable": true, "transition_levels": [{"charges": "+1/0", "above_valence_band_eV": null, "below_conduction_band_eV": null}], "formation_energy_with_fermi_level_at_valence_band_top_eV": {"+1": 0.23, "0": null}, "formation_energy_with_fermi_level_in_mid_gap_eV": null, "growth_for_these_energies": {"chemical_potentials_from_elements_at_0_K_eV": {"Cl": -1.2, "O": -0.25}, "in_equilibrium_with": ["Cl₂ gas at 1000 K and 1 bar", "solid Pb₃O₄ from the Materials Project"]}}, "structure": {"cell": {"a": 5.044, "b": 5.949, "c": 5.479}, "sites": [["Pb", "4c", 0, 0.179, 0.25], ["O", "8d", 0.2325, 0.0958, 0.5722]], "relaxed_in": "r²SCAN", "starting_structure": "a measured one from the Crystallography Open Database"}, "ground_state": {"method": "r²SCAN", "program": "our DFT code", "energy_above_hull_meV_per_atom": 0, "magnetic_order": "none"}, "notes_on_the_results": {"notes": ["Aligned by the mean electrostatic potential, HSE06's valence-band top lies 0.69 eV below r²SCAN's, and its conduction-band bottom 0.46 eV below r²SCAN's, whose bands overlap by 0.03 eV with the supercell's settings. Since its bands meet or nearly do, r²SCAN's edges needn't be the same states as HSE06's, so whatever rests on them is rough. Unless it is said below, a deep level stays put while those edges move, so its depth changes by that edge's shift.", "The formation energies and levels are from single points in our DFT code with r²SCAN, at the same k-point, on the structures that VASP relaxed: the perfect cell's and the defect's at a charge of +1. The elements' energies are our DFT code's too, as the chemical potentials are. The structures, the spins, the orbitals that decide which states count and the band masses are VASP's. So are r²SCAN's own gap and band edges above.", "The level (+1/0) isn't settled: at a charge of 0, no state was found that holds its electron, but with a calculated band mass of 3.9 free-electron masses that would be bound too tightly for a hydrogen-like model. It isn't known whether the defect can turn negative.", "At a charge of +1, it has 3 Pb at 2.47 to 2.66 Å and 5 O at 2.83 to 3.01 Å, where O had 3 Pb at 2.14 to 2.24 Å and 4 O at 2.73 to 2.98 Å, and lies 0.3 Å off the site.", "By these energies the crystal can't form from O₂ at 1000 K and 1 bar (−1.10 eV for O), so the growth that needs the least of that gas is taken, whether or not it is the best.", "At a charge of −1 the extra electrons spread widely from each of the search's usual starting structures that settled in PBEsol, whose conduction band lies too low. So four distorted starting structures were relaxed again at a k-point where that band lies 1.04 eV higher. None gave a settled structure with those electrons localised in the gap. A DX centre isn't ruled out.", "These further numbers aren't settled. With a calculated band mass of 3.9 free-electron masses, a hydrogen-like model would bind the electron at a charge of 0 by roughly 0.13 eV, though it doesn't hold for so tight an orbit.", "These numbers aren't settled, and are only for information. With the Fermi level at the valence-band top, the formation energy came out at 0.30 eV or less at a charge of 0. A bound isn't a run's energy, but that of the next charge with a weakly bound carrier added. In mid-gap the formation energy came out at 0.30 eV or less.", "The supercell's shape and volume were held, and the strain around this Cl reaches its images, so the formation energies may be too high or too low.", "With so narrow a gap in r²SCAN the bands are far from parabolic, so the band mass is rough, and so is a shallow level's depth. Only the nearest neighbours are listed, so longer bonds may be left out.", "Another form of this crystal is 2 meV per atom lower, so this one may be unstable to a distortion that this supercell can't hold.", "The remaining notes are on the crystal's structure and ground state.", "The ground state's bands, in r²SCAN, touch or overlap only slightly, and that functional can close a real gap."]}, "run_times": {"this_property": ["Our DFT code, r²SCAN single point (12 atoms, 54 k-points): 4 s on 4 vCPUs (AMD EPYC 9R45).", "Our DFT code, HSE06 single point with band energies, 3 runs (12 atoms, 108 k-points, bands at 4 k-points): 75 to 94 s each on 16 vCPUs (AMD EPYC), summing to 4.3 min.", "Our DFT code, r²SCAN single point with band energies (12 atoms, 108 k-points, bands at 4 k-points): 5 s on 4 vCPUs (AMD EPYC 9R45).", "Our DFT code, r²SCAN DFPT permittivity and Born charges with their ground state, stopped by an error (12 atoms, 54 k-points): 2.1 min on 16 vCPUs (AMD EPYC).", "Our DFT code, HSE06 DFPT permittivity and Born charges with their ground state (12 atoms, 54 k-points): 6.7 min on 16 vCPUs (Intel Xeon 6975P-C).", "Our DFT code, r²SCAN DFPT Γ-point phonons with their ground state (12 atoms, 54 k-points): 12 min on 16 vCPUs (Intel Xeon).", "pydefect, finite-size charge corrections, 9 runs: 1 to 3 s each on 4 vCPUs (AMD EPYC), summing to 22 s.", "Our DFT code, r²SCAN single point, 2 runs (48 atoms, 1 k-point): 18 s and 35 s (charged cell) on 4 vCPUs (Intel Xeon).", "Its runs, timed or not, include those on the perfect crystal, and any on an element, but not those behind its hull of competing phases."]}}